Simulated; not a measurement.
{"title": "The binding of Si–F pairs in Ru", "host": {"structure": "hexagonal close-packed", "space_group": "P6_3/mmc (194)", "sites_in_the_supercell": 96, "its_shortest_side_Å": 10.8}, "method": "Plane-wave PAW DFT in VASP 6.6.1, at 0 K and with no zero-point energy, in one periodic supercell of the ideal crystal. The learned potential PET-MAD proposed starts, and r²SCAN relaxed them. PBEsol and RPBE are single points on those structures, scaled to each one's own volume, and might themselves prefer others. All three share r²SCAN's corrections for a denser k-mesh and for elastic images. Relaxations were at a fixed lattice, at 420 eV on a 3×3×2 shifted mesh. The pairs' began shaken, and any symmetry that they nearly ended with was then made exact. The guests' values are from final single points at 500 eV, on a 4×4×4 shifted mesh, with Gaussian smearing of 0.2 eV extrapolated to none. The denser mesh is 6×6×6 shifted, with r²SCAN's density held, so VASP warns of its stress and forces, which aren't used. The ratios of the host's axes are r²SCAN's in our DFT code, another code. The potential relaxed 25 placings of the pair, and r²SCAN 6 of those: the nearest few, and the potential's lowest. So a lower form, or a bound one further apart, can have been missed. Of the forms that the potential's lowest led to, 1 lay over 0.12 eV above r²SCAN's lowest at the relaxations' settings, and went no further. Sites are compared without the correction for images, with a replaced atom going to the bulk. No run with a guest had spin.", "definitions": "A binding energy is the total energy of the two lone guests' cells, less that of the pair's cell and the perfect one, so it's positive where they attract. It's corrected for each cell's elastic energy with its periodic images, by point dipoles in an anisotropic continuum, from r²SCAN's stresses and stiffness in all three methods. Each guest is on the site that r²SCAN found lowest for it alone, of those listed as tried, and may shift in a pair. Only the lowest place of each sort is given, and another, such as a second kind of void, can lie within 0.03 eV. The host lacks only the atoms that the guests replace. No further vacancy, antisite or third guest takes part, and nothing precipitates, though any of those may lie far lower. Spins are collinear, with no spin–orbit coupling. A relaxation volume is that by which the free crystal would swell, and a moment is that in the atom's own sphere. A guest's neighbours are the host's atoms up to 0.35 Å beyond its nearest. A lone guest's offset of under 0.1 Å from its site may only be left from a shaken start.", "lab_check": "Pairs of two substitutional guests narrowly missed one of our marks against measurements. For five first-neighbour pairs of In in Cu and Ag, measured by perturbed angular correlation (tabulated by Baumvol et al., Phys. Rev. B 22, 5115), r²SCAN's mean error is 0.032 eV, or 29% of their mean binding, where the mark was 30%. But its mean error in their differences is 78% of the mean difference, where the mark was 70%. The sign is right in those five, and in five of six others of In in Ag (measured by Sternik and Królas). The sixth, In–Mn, attracts in the lab, while r²SCAN finds next to no binding. No other host, and no non-metal guest, was checked.", "known_errors": "The cell's size is probably the largest error. Going from 108 to 256 atoms moved r²SCAN's binding energy of the closest pair by 0.004 eV (2%) for Al–Al in Cu and 0.005 (10%) for Cu–Cu in Al, but by 0.08 (48%) for Ti–O in Al, whose greatest fell by 0.06 (60%). So one of under about 0.1 eV may be the cell's, even where the methods agree. Relaxing at the coarser settings can leave 0.02 eV, which is 20% of a weak binding of 0.1 eV. In five cases, denser meshes moved r²SCAN's by up to 0.024 eV (at most 14% of a case's largest), and the other two methods', with the shared correction, by up to 0.04 (at most 42%). In two, a higher cutoff with harder datasets moved them by up to 0.008 eV (5%). Those tests moved a lone guest's relaxation volume by up to 1.3 Å³ (20%). A harder search with the same potential, from another seed, found no lower pair in 6 of 6 cases. All these tests were in Al or Cu, but for one of the self-consistent mesh in Mo. Halving the smearing moves a binding energy by 0.005 eV on average (5% of a weak one), and by up to 0.025. No second code has repeated these values.", "host's_volume_per_atom_Å³": {"r²SCAN": 13.56, "PBEsol": 13.33, "RPBE": 13.97}, "lone_guests_in_r²SCAN": {"Si": {"site": "in place of Ru", "neighbours_Å": "6 Ru at 2.64, 6 Ru at 2.72", "off_its_site_Å": 0.0, "Bader_charge": 0.34, "relaxation_volume_Å³": -1.0, "principal_elastic_dipoles_eV": [-2.7, -2.7, -0.5]}, "F": {"site": "off-centre in a vacancy of Ru", "other_sites_tried_eV_above_it": {"between the sites": 1.45}, "neighbours_Å": "3 Ru at 2.15", "off_its_site_Å": 0.73, "Bader_charge": -0.68, "relaxation_volume_Å³": 0.2, "principal_elastic_dipoles_eV": [-1.3, 1.2, 1.2]}}, "pairs": [{"distance_Å": 2.38, "binding_energy_eV": {"r²SCAN": 0.408, "PBEsol": 0.454, "RPBE": 0.445}, "of_which_the_corrections_eV": {"for_images": -0.002, "to_the_densest_mesh": -0.015}, "r²SCAN": {"their_sites'_distance_Å": 2.65, "shared_neighbours": 0, "change_in_relaxation_volume_Å³": 0.2, "host's_largest_move_Å": 0.07, "Si": {"neighbours_Å": "4 Ru at 2.52, 2 Ru at 2.66, 1 Ru at 2.69, 2 Ru at 2.72", "off_its_site_Å": 0.29, "Bader_charge": 0.49}, "F": {"neighbours_Å": "2 Ru at 2.12", "off_its_site_Å": 0.75, "Bader_charge": -0.7}}}, {"distance_Å": 2.91, "binding_energy_eV": {"r²SCAN": 0.316, "PBEsol": 0.329, "RPBE": 0.307}, "of_which_the_corrections_eV": {"for_images": 0.0, "to_the_densest_mesh": -0.011}, "r²SCAN": {"their_sites'_distance_Å": 2.71, "shared_neighbours": 1, "change_in_relaxation_volume_Å³": 0.2, "host's_largest_move_Å": 0.06, "Si": {"neighbours_Å": "1 Ru at 2.57, 1 Ru at 2.61, 1 Ru at 2.62, 1 Ru at 2.64, 2 Ru at 2.65, 1 Ru at 2.66, 1 Ru at 2.69, 1 Ru at 2.70, 1 Ru at 2.74, 1 Ru at 2.84", "off_its_site_Å": 0.11, "Bader_charge": 0.32}, "F": {"neighbours_Å": "1 Ru at 2.15, 1 Ru at 2.17, 1 Ru at 2.18", "off_its_site_Å": 0.7, "Bader_charge": -0.68}}}, {"distance_Å": 3.23, "binding_energy_eV": {"r²SCAN": 0.329, "PBEsol": 0.342, "RPBE": 0.307}, "of_which_the_corrections_eV": {"for_images": -0.001, "to_the_densest_mesh": -0.018}, "r²SCAN": {"their_sites'_distance_Å": 2.65, "shared_neighbours": 0, "change_in_relaxation_volume_Å³": -0.1, "host's_largest_move_Å": 0.06, "Si": {"neighbours_Å": "2 Ru at 2.63, 3 Ru at 2.65, 2 Ru at 2.68, 2 Ru at 2.71, 2 Ru at 2.73", "off_its_site_Å": 0.01, "Bader_charge": 0.3}, "F": {"neighbours_Å": "2 Ru at 2.16, 1 Ru at 2.20", "off_its_site_Å": 0.69, "Bader_charge": -0.68}}}, {"distance_Å": 3.46, "binding_energy_eV": {"r²SCAN": -0.024, "PBEsol": -0.018, "RPBE": -0.023}, "of_which_the_corrections_eV": {"for_images": -0.001, "to_the_densest_mesh": -0.008}, "r²SCAN": {"their_sites'_distance_Å": 3.79, "shared_neighbours": 2, "change_in_relaxation_volume_Å³": -0.2, "host's_largest_move_Å": 0.06, "Si": {"neighbours_Å": "1 Ru at 2.62, 5 Ru at 2.65, 2 Ru at 2.71, 4 Ru at 2.72", "off_its_site_Å": 0.02, "Bader_charge": 0.32}, "F": {"neighbours_Å": "3 Ru at 2.16", "off_its_site_Å": 0.69, "Bader_charge": -0.68}}}, {"distance_Å": 3.64, "binding_energy_eV": {"r²SCAN": -0.14, "PBEsol": -0.135, "RPBE": -0.137}, "of_which_the_corrections_eV": {"for_images": -0.001, "to_the_densest_mesh": -0.015}, "r²SCAN": {"their_sites'_distance_Å": 4.27, "shared_neighbours": 3, "change_in_relaxation_volume_Å³": -0.2, "host's_largest_move_Å": 0.05, "Si": {"neighbours_Å": "3 Ru at 2.61, 3 Ru at 2.67, 6 Ru at 2.72", "off_its_site_Å": 0.05, "Bader_charge": 0.34}, "F": {"neighbours_Å": "3 Ru at 2.15", "off_its_site_Å": 0.68, "Bader_charge": -0.67}}}], "greatest_binding_energy_of_these_eV": {"r²SCAN": 0.408, "PBEsol": 0.454, "RPBE": 0.445}, "the_methods'_agreement": {"the_closest_form": "attracts in r²SCAN, PBEsol and RPBE", "each_method's_lowest_form": "attracts in r²SCAN, PBEsol and RPBE", "methods_that_prefer_another_form_than_r²SCAN's_by_over_0.02_eV": "none"}, "pairing_constant": {"about": "The number of pairs over the product of the lone guests' numbers, all three counted per host atom, in a dilute solution at equilibrium. It's summed over the listed forms that bind, each by its number of orientations, and has no vibrational or magnetic entropy, so it's good only to an order of magnitude at best. It's less sure where a lone guest rattles on its site, as F does in Cu, whose 24 orientations could as well count as one. The guests may not move fast enough to reach it.", "log10_at_100_°C": {"r²SCAN": 6.1, "PBEsol": 6.6, "RPBE": 6.5}, "log10_at_400_°C": {"r²SCAN": 3.8, "PBEsol": 4.0, "RPBE": 3.9}}, "atoms_near_r²SCAN's_lowest_pair_Å": "Si 0.00 0.00 0.00; F 1.61 -0.93 -1.49; Ru 1.59 -2.54 -0.11; Ru 3.00 -0.10 -0.11; Ru -1.15 2.24 -0.10; Ru -2.51 -0.12 -0.10; Ru 0.23 1.45 2.05; Ru -1.14 -0.92 2.05; Ru 0.23 1.42 -2.24; Ru -1.11 -0.91 -2.24; Ru 1.56 -0.90 2.00; Ru 1.60 2.19 -0.12; Ru -1.10 -2.48 -0.12; Ru 2.97 -3.30 -2.26; Ru 4.35 -0.92 -2.26; Ru 2.98 1.47 -2.25; Ru 0.22 -3.31 -2.25; Ru 1.59 -2.46 -4.37; Ru 2.93 -0.15 -4.37; Ru 0.26 -0.15 -4.37; Ru 4.30 -2.48 -0.12", "doubts": ["Some of these results are doubtful; see the notes after them."], "notes_on_the_results": {"doubts": ["Alone, F is in effect an interstitial bound to a vacancy, so part of a binding may be to the vacancy.", "r²SCAN's binding energy is still -0.14 eV in the farthest form, so further shells, and the guests' periodic images, may matter too."]}, "run_times": ["a reference's energy against its size, by r²SCAN in VASP (2 atoms): 155 s on 32 vCPUs (AMD EPYC).", "a reference's energy against its size, by PBEsol in VASP (2 atoms): 89 s on 32 vCPUs (AMD EPYC).", "a reference's energy against its size, by RPBE in VASP (2 atoms): 108 s on 32 vCPUs (AMD EPYC).", "a relaxation by r²SCAN at the quick settings, in VASP, 14 runs (96 to 97 atoms): 1,445 to 33,849 s each on 32 vCPUs (AMD EPYC, Intel Xeon).", "the strained host, for its stiffness, by r²SCAN in VASP, 6 runs (2 atoms): 556 to 1,048 s each on 32 vCPUs (AMD EPYC).", "tests of the perfect cell for a distortion and a moment, by r²SCAN in VASP (96 atoms): 9,716 s on 32 vCPUs (AMD EPYC).", "a single point by r²SCAN at the final settings, and on a denser mesh with its density held, in VASP, 9 runs (96 to 97 atoms): 2,837 to 26,291 s each on 32 vCPUs (AMD EPYC, Intel Xeon).", "a search with the learned potential PET-MAD, 6 runs: 33 to 154 s each on 8 vCPUs (AMD EPYC, Intel Xeon).", "a single point by PBEsol at the final settings, in VASP, 8 runs (96 atoms): 826 to 5,790 s each on 32 vCPUs (AMD EPYC, Intel Xeon).", "a single point by RPBE at the final settings, in VASP, 8 runs (96 atoms): 623 to 4,999 s each on 32 vCPUs (AMD EPYC, Intel Xeon)."]}